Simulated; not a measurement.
{"formula": "Sr3SbBO3", "space_group": "P6_3/mmc", "property": "self-trapping of a carrier as a small polaron", "of": {"carrier": "electron"}, "method": {"name": "r²SCAN supercell at one k-point, searched from several distortions in PBEsol, with the carrier's self-interaction avoided by taking its energy from an orbital of the distorted, neutral cell and its forces from a run with a twentieth of it", "program": "VASP 6.6.1, with our DFT code for the permittivities", "known_error": "In 34 cases in oxides and halides, of which only three were free holes, it agreed with measurement on whether a carrier traps itself."}, "notes": ["A starting distortion around a single atom was calculated for Sr, and for no other element.", "Only a few of the crystal's bonds and sites were distorted, so a trap elsewhere isn't ruled out.", "The values leave out spin–orbit coupling.", "The remaining notes are on the crystal's structure and ground state.", "The gap in r²SCAN is typically 20 to 30% too narrow, by our tests.", "With spin–orbit coupling a gap in r²SCAN is usually too narrow, so it needn't be nearer the real one than the gap without."], "structure": {"cell": {"a": 5.344, "c": 13.673}, "sites": [["Sr", "2b", 0, 0, 0.25], ["Sr", "4f", "1/3", "2/3", 0.6112], ["Sb", "2a", 0, 0, 0], ["B", "2c", "1/3", "2/3", 0.25], ["O", "6h", 0.4829, 0.9658, 0.25]], "relaxed_in": "r²SCAN", "starting_structure": "a calculated one, made by putting other elements into a structure from the Materials Project or the Crystallography Open Database and relaxing it with the learned potential PET-OMat"}, "values": {"trapping_energy_eV": 0.0}, "ground_state": {"method": "r²SCAN", "program": "our DFT code", "energy_above_hull_meV_per_atom": 0, "magnetic_order": "none"}, "notes_on_the_results": {"notes": ["The supercell has 64 atoms, and its images lie 10.7 Å apart. In that cell, at one mean-value k-point, away from Γ, VASP relaxed three starting distortions with PBEsol, in which none bound the electron, and then the likeliest of them with r²SCAN. In r²SCAN, at that k-point, the undistorted cell's lowest empty orbital is 82% on Sr, 10% on O and 8% on Sb, counting only what lies within spheres about the atoms, which would miss much of it if it is s-like.", "No self-trapped electron was found. From the likeliest starting structure it spread too far to count as localised in both functionals, even when the forces that it exerts on the atoms were artificially increased. So the trapping energy is given as 0. A large polaron, wider than the cell, isn't ruled out."]}, "run_times": {"this_property": ["Our DFT code, r²SCAN single point (16 atoms, 50 k-points): 6 s on 4 vCPUs (AMD EPYC 9R45).", "Our DFT code, r²SCAN DFPT Γ-point phonons, permittivity and Born charges with their ground state (16 atoms, 50 k-points, further k-points of its own for the field's response): 5.2 min on 4 vCPUs (Intel Xeon Platinum 8175M).", "pydefect, finite-size charge corrections: 3 s on 4 vCPUs (AMD EPYC)."]}}